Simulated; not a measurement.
{"formula": "CaIn2S4", "space_group": "Cccm", "property": "lattice thermal conductivity", "of": {"temperature_K": 300}, "method": {"name": "the phonons' Boltzmann equation with three-phonon, four-phonon and isotope scattering, and wave-like tunnelling between branches, on forces from r²SCAN", "program": "The DFT code, phono3py 4.13 and FourPhonon 1.3, with our own scripts for the force constants", "known_error": "In our test of r²SCAN near 300 K on 44 crystals that are bonded in three dimensions, it lay typically 13% above single crystals' measured values and 50% above polycrystals', and one in ten was off by a factor of 2."}, "notes": ["The crystal is taken as perfectly ordered, and any mixing of its elements on one kind of site, as in a solid solution, would usually lower the conductivity, and greatly if their masses differ widely.", "The conductivity is a mean over directions, for the perfect lattice as it is at 0 K, whether or not that survives to this temperature.", "The force constants were fitted to the forces in 100 randomly displaced supercells, with Born charges found by perturbation theory with r²SCAN.", "The strongest bonds set the cubic forces' share, which says little of a loosely held atom.", "The carriers' medians are weighted by the heat that each mode carries, and that of the free path needn't be the product of the other two. These medians follow whichever modes still carry the heat, so more scattering can raise them.", "The carriers' speed along a direction is only its part that way, and the figures that name no direction are of the mean.", "Branches are counted from the lowest at each wavevector.", "The phonons' mesh has 450 wavevectors, and a listed mode's share of the heat is that of all its equivalent wavevectors together. The modes nearest Γ also stand for the longer waves that the mesh misses, so their shares, and those of the lowest frequencies, depend on the mesh.", "Tunnelling between branches is in the conductivity, and is left out of the shares of the heat and of the medians.", "An element's sites are numbered in the order in which the structure lists them.", "Wavevectors q are in the reciprocal axes of the conventional cell.", "The remaining notes are on the crystal's structure and ground state.", "The gap in r²SCAN is typically 20 to 30% too narrow, by our tests."], "values": {"conductivity_W_per_m_K": 1.5, "conductivity_by_axis_W_per_m_K": {"a": 2.4, "b": 0.99, "c": 1.1}, "isotopically_pure_conductivity_W_per_m_K": 1.5, "conductivity_in_100_nm_grains_W_per_m_K": 1.2, "conductivity_by_axis_within_one_100_nm_grain_W_per_m_K": {"a": 2.0, "b": 0.86, "c": 0.87}, "frequency_below_which_heat_is_carried_in_100_nm_grains_cm-1": {"50%": 57, "90%": 159}, "percent_of_heat_by_the_lowest_three_branches_in_100_nm_grains": 45, "lattice_thermal_diffusivity_mm2_per_s": 0.96, "isochoric_heat_capacity_MJ_per_m3_K": 1.56, "heat_carriers": {"median_free_path_nm": 12, "median_speed_km_per_s": 2.1, "median_lifetime_ps": 5.4, "percent_of_heat_capacity_that_carries_half_the_heat": 1.4}, "heat_carriers_along_the_best_direction": {"median_speed_km_per_s": 2.1, "median_lifetime_ps": 5.1, "percent_of_heat_capacity_that_carries_half_the_heat": 0.97}, "heat_carriers_along_the_worst_direction": {"median_speed_km_per_s": 1.2, "median_lifetime_ps": 5.1, "percent_of_heat_capacity_that_carries_half_the_heat": 1.0}, "frequency_below_which_heat_is_carried_cm-1": {"50%": 48, "90%": 146}, "percent_of_heat_by_frequency_cm-1": {"0 to 25": 13, "25 to 50": 39, "50 to 75": 18, "75 to 100": 14, "100 to 125": 4, "125 to 150": 3, "150 to 175": 4, "175 to 200": 1, "200 to 225": 1, "over 225": 5}, "percent_of_heat_by_branch": {"1": 11, "2": 22, "3": 21, "4": 4, "5": 4, "6": 5, "7 to 42": 34}, "modes_that_carry_the_most_heat": [{"branch": 3, "at": "q = (1/9, 0, 0)", "equivalent_wavevectors": 2, "frequency_cm-1": 33, "speed_km_per_s": 5.5, "lifetime_ps": 27, "percent_of_heat": 5.5}, {"branch": 3, "at": "q = (0, 0, 1/5)", "equivalent_wavevectors": 2, "frequency_cm-1": 27, "speed_km_per_s": 3.9, "lifetime_ps": 30, "percent_of_heat": 3.7}, {"branch": 2, "at": "q = (1/9, 0, 1/5)", "equivalent_wavevectors": 4, "frequency_cm-1": 25, "speed_km_per_s": 2.8, "lifetime_ps": 33, "percent_of_heat": 3.4}, {"branch": 3, "at": "q = (1/9, 0, 1/5)", "equivalent_wavevectors": 4, "frequency_cm-1": 37, "speed_km_per_s": 4.0, "lifetime_ps": 9.9, "percent_of_heat": 2.0}, {"branch": 3, "at": "q = (1/9, 1/5, 0)", "equivalent_wavevectors": 4, "frequency_cm-1": 35, "speed_km_per_s": 4.3, "lifetime_ps": 7.6, "percent_of_heat": 1.8}, {"branch": 2, "at": "q = (1/9, 1/5, 1/5)", "equivalent_wavevectors": 8, "frequency_cm-1": 29, "speed_km_per_s": 2.6, "lifetime_ps": 12, "percent_of_heat": 1.8}, {"branch": 2, "at": "q = (1/9, 1/5, 0)", "equivalent_wavevectors": 4, "frequency_cm-1": 24, "speed_km_per_s": 2.7, "lifetime_ps": 17, "percent_of_heat": 1.7}, {"branch": 3, "at": "q = (0, 1/5, 0)", "equivalent_wavevectors": 2, "frequency_cm-1": 25, "speed_km_per_s": 3.5, "lifetime_ps": 15, "percent_of_heat": 1.6}], "heat_capacity_weighted_anharmonic_linewidth_percent_of_frequency": 3.6, "cubic_forces_at_classical_thermal_displacements_percent_of_harmonic": 18, "four_phonon_percent_of_heat_carrying_phonons_scattering": 11, "tunnelling_percent_of_conductivity": 13}, "structure": {"cell": {"a": 6.544, "b": 10.208, "c": 10.259}, "sites": [["Ca", "4a", 0, 0, 0.25], ["In", "8l", 0.0036, 0.2813, 0], ["S", "8k", 0.25, 0.25, 0.1818], ["S", "8l", 0.2117, 0.9292, 0]], "relaxed_in": "r²SCAN", "starting_structure": "a calculated one from the Open Quantum Materials Database"}, "ground_state": {"method": "r²SCAN", "program": "dft", "energy_above_hull_meV_per_atom": 41, "magnetic_order": "none"}, "notes_on_the_results": {"notes": ["The conductivity would be 12% higher without four-phonon scattering, and 1% lower in the relaxation-time approximation.", "Our own correction for the longest sound waves, which phono3py's mesh samples poorly, gives 11% of the conductivity.", "The grains' walls are taken to scatter every phonon. The conductivity in grains includes 0.20 W/(m K) of tunnelling, which was calculated again with the walls' scattering added to the modes' widths. The values by axis within one grain include tunnelling.", "Tunnelling isn't calculated again for the mean values without four-phonon scattering and with one isotope of each element, but is held at 0.20 W/(m K).", "By the fitted force constants, the lowest optical mode at Γ is 48 cm⁻¹, moving the atoms mostly along b, with 66% of its kinetic energy on In and 29% on S (16% on S2 and 13% on S1); and the lowest mode of the waves that double the cell, at q = (0, 0, 1/2), is 28 cm⁻¹, moving the atoms mostly along b, with 62% of its kinetic energy on In and 32% on S (16% on S1 and 16% on S2). Under 40 cm⁻¹ the fit can be off by tens of cm⁻¹, and can hide a weak instability. A mode can be low because its atoms are heavy, so these shares needn't show which atom is held most loosely.", "A separate calculation of its harmonic spectrum, by frozen waves, found no imaginary mode at its own wavevectors."]}, "run_times": {"this_property": ["Drawing of randomly displaced supercells: 1 s on 4 vCPUs (AMD EPYC).", "r²SCAN single point, 100 runs: from 7 s (56 atoms, 6 k-points) to 25 s (70 atoms, 12 k-points) on 16 vCPUs (AMD EPYC), summing to 20 min.", "r²SCAN single point, 4 runs (42 atoms, 6 k-points): 18 to 28 s each on 4 vCPUs (AMD EPYC), summing to 91 s.", "r²SCAN DFPT permittivity and Born charges with their ground state (14 atoms, 48 k-points, further k-points of its own for the field's response): 19 s on 16 vCPUs (AMD EPYC).", "phono3py and FourPhonon, phonon Boltzmann transport with three-phonon scattering and randomly sampled four-phonon processes, after a fit of force constants to given forces (14 atoms, 450 three-phonon q-points): 3.2 min on 16 vCPUs (AMD EPYC).", "Together these used 6.4 vCPU-hours."]}}